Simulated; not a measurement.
{"formula": "NaSi3BO8", "space_group": "P-1", "property": "relaxed structure and ground state", "method": {"name": "PBE0", "program": "dft", "in_general": "The crystal is relaxed with density functional theory in a plane-wave PAW code, using PBE0, a hybrid functional with a quarter of exact exchange, with spin. DFT starts from a learned potential's guess (PET-MAD or PET-OMat) where that lies near the starting structure, and from the starting structure too where the guess goes far. A few collinear magnetic orders are tried wherever a moment survives, and the relaxation keeps the starting symmetry unless such an order lowers it. All this is at 0 K, for perfectly ordered crystals, without zero-point energy, spin–orbit coupling, a Hubbard U or long-range dispersion forces. Here r²SCAN relaxes each crystal first and searches its magnetic orders. PBE0 then relaxes it again on a coarser k-mesh, and its energy is corrected to the usual mesh by the change that r²SCAN shows between the two. In HSE06, where we tested it, that leaves an error of about 2 meV per atom in an insulator, and up to 20 in a metal. Where both functionals give a crystal no moments and a gap of over 0.15 eV, and r²SCAN shows that the coarser mesh displaces its structure, that is corrected in the same way."}, "structure": {"cell": {"a": 6.826, "b": 7.229, "c": 7.464, "alpha": 115, "beta": 100.8, "gamma": 106.98}, "sites": [["Na", "2i", 0.1323, 0.2632, 0.2499], ["Si", "2i", 0.2098, 0.8169, 0.1974], ["Si", "2i", 0.3208, 0.8068, 0.602], ["Si", "2i", 0.3554, 0.5532, 0.8234], ["B", "2i", 0.2223, 0.1759, 0.8513], ["O", "2i", 0.0045, 0.1443, 0.8709], ["O", "2i", 0.2073, 0.7109, 0.3508], ["O", "2i", 0.2122, 0.9477, 0.7442], ["O", "2i", 0.2356, 0.6549, 0.9844], ["O", "2i", 0.2738, 0.2887, 0.7352], ["O", "2i", 0.2763, 0.579, 0.6159], ["O", "2i", 0.3821, 0.306, 0.0703], ["O", "2i", 0.4169, 0.0605, 0.3246]], "relaxed_in": "PBE0", "starting_structure": "a measured one from the Crystallography Open Database", "before_relaxation": {"space_group": "P-1", "cell": {"a": 6.808, "b": 7.206, "c": 7.439, "alpha": 115.3, "beta": 100.71, "gamma": 106.94}, "sites": [["Na", "2i", 0.133, 0.2657, 0.2507], ["Si", "2i", 0.2097, 0.8155, 0.1962], ["Si", "2i", 0.3203, 0.8046, 0.601], ["Si", "2i", 0.3544, 0.5492, 0.8202], ["B", "2i", 0.2215, 0.1737, 0.8505], ["O", "2i", 0.0037, 0.144, 0.8714], ["O", "2i", 0.206, 0.7088, 0.3492], ["O", "2i", 0.2116, 0.9438, 0.746], ["O", "2i", 0.2336, 0.651, 0.9812], ["O", "2i", 0.2733, 0.2833, 0.7303], ["O", "2i", 0.2757, 0.5744, 0.6118], ["O", "2i", 0.3829, 0.309, 0.0718], ["O", "2i", 0.4171, 0.0601, 0.3241]]}}, "values": {"volume_Å3_per_atom": 11.46, "density_g_per_cm3": 2.74, "formation_energy_eV_per_atom": -2.767, "band_gap_eV": 7.84, "least_direct_gap_eV": 7.95, "magnetic_order": "none"}, "measured": ["Measured at an unlisted temperature: a = 6.808 Å, b = 7.206 Å, c = 7.439 Å, α = 115.30°, β = 100.71° and γ = 106.94° (Fleet, American Mineralogist 77, 76, 1992; COD 9001401). The relaxed volume is 1.2% larger. In the measured cell, the relaxed fractional coordinates put every atom within 0.04 Å of its measured place."], "notes_on_the_results": {"notes": ["Relaxed NaSi₃BO₈: space group P-1, 26 atoms in the primitive cell, 11.46 Å³ per atom, 2.74 g/cm³", "Neighbours: Na has 8 O (5 at 2.39 to 2.49 and 3 at 2.85 to 3.13 Å) [2 more O at 3.47 to 3.48 Å]. Si1, Si2 and Si3 have 4 O at 1.59 to 1.65 Å [SiO₄ tetrahedron, angles 103 to 115°]. B has 4 O (1 at 1.44, 1 at 1.47 and 2 at 1.48 Å). O1 has 1 B at 1.48 Å, 1 Si at 1.60 Å (B–O–Si 143°) and 2 Na at 2.47 and 2.49 Å. O2, O4 and O8 have 2 Si at 1.61 to 1.62 Å (136 to 159° apart) and 1 Na at 2.85 to 3.13 Å. O3 and O7 have 1 B at 1.47 to 1.48 Å, 1 Si at 1.59 to 1.61 Å (B–O–Si 134 to 141°) and 1 Na at 2.39 to 2.42 Å. O5 has 1 B at 1.44 Å and 1 Si at 1.60 Å (B–O–Si 126°). O6 has 2 Si at 1.64 and 1.65 Å (129° apart) and 1 Na at 2.46 Å. The shortest Si–Si distance is 2.97 Å, Na–B 2.99 Å, Na–Si 3.29 Å and Na–Na 3.62 Å.", "Formation energy: −2.767 eV per atom, from bcc Na (space group Im-3m), Si (space group Fd-3m), α-rhombohedral B (space group R-3m) and O₂ molecules.", "Magnetism: no moments.", "r²SCAN had relaxed the crystal to 11.31 Å³ per atom.", "Band gap (PBE0): 7.84 eV, indirect, from the zone-boundary point k = (0.5, −0.5, 0) to Γ. The least direct gap is 7.95 eV, at Γ. On this structure r²SCAN's gap is 5.91 eV, and its least direct gap is 6.01 eV. Here k is in the reciprocal axes of the conventional cell."]}, "run_times": {"this_calculation": ["The learned potential PET-MAD, first guess at the structure, which DFT may not use (26 atoms): 19 s on 4 vCPUs (Intel Xeon).", "r²SCAN single point, 3 runs (26 atoms): from 11 s (36 k-points, spin-polarised) to 14 s (150 k-points) on 16 vCPUs (Intel Xeon), summing to 39 s.", "r²SCAN single point (26 atoms, 18 k-points): 5 s on 4 vCPUs (AMD EPYC).", "r²SCAN relaxation (26 atoms, 36 k-points, 4 steps): 8 s on 16 vCPUs (Intel Xeon).", "PBE0 relaxation (26 atoms, 18 k-points, 5 steps): 38 s on 16 vCPUs (Intel Xeon).", "r²SCAN single point with band energies, 2 runs (26 atoms, 36 k-points): 14 s (bands at 29 k-points) and 38 s (bands at 155 k-points) on 16 vCPUs.", "PBE0 single point with band energies (26 atoms, 3×3×3 k-mesh, bands at 1 k-point): 42 s on 16 vCPUs (Intel Xeon).", "Together these used 49 vCPU-minutes."]}}